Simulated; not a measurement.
{"formula": "Li2CdSnS4", "space_group": "Pmn2_1", "property": "infrared spectrum", "method": {"name": "r²SCAN, from the harmonic vibrations at Γ and the Born charges", "program": "dft", "known_error": "In our tests of r²SCAN on 200 measured infrared and Raman lines of 41 crystals, half of the frequencies were within 1.6% and nine in ten within 7%, soft ones worst, but no intensity was compared with a measurement."}, "notes": ["By symmetry, the optical modes are 10A2, seen in Raman spectra alone; and 13A1 + 9B1 + 13B2, seen in both Raman and infrared spectra.", "Only a few kinds of bond are examined in naming a mode's motion, so it may also stretch others.", "The lines are at their harmonic, transverse frequencies. Stability away from Γ wasn't calculated. Intensities are areas, averaged over directions and for a mole of the formula as it's written. A relative one has the largest as 100, and is null where symmetry forbids the line. Brackets give the direction of the field that is absorbed. Only the main shares of the kinetic energy are given.", "The values leave out spin–orbit coupling.", "The remaining notes are on the crystal's structure and ground state.", "The gap in r²SCAN is typically 20 to 30% too narrow, by our tests."], "caution": "Some of these results are doubtful; see the notes after them.", "structure": {"cell": {"a": 8, "b": 6.988, "c": 6.536}, "sites": [["Li", "4b", 0.2482, 0.1684, 0], ["Cd", "2a", 0, 0.3419, 0.5], ["Sn", "2a", 0, 0.6698, 0.9977], ["S", "2a", 0, 0.3424, 0.1089], ["S", "2a", 0, 0.6847, 0.63], ["S", "4b", 0.2408, 0.8375, 0.1257]], "relaxed_in": "r²SCAN", "starting_structure": "a measured one from the Crystallography Open Database"}, "values": {"infrared_active_lines": 35, "strongest_line_cm-1": 350, "its_intensity_km_per_mol": 417, "total_intensity_km_per_mol": 2535, "highest_polar_longitudinal_frequency_cm-1": 418, "lines": [{"frequency_cm-1": 43, "symmetry": "A2", "relative_intensity": null, "raman_active": true, "kinetic_energy": "Cd 55%, Sn 27%, S 17%"}, {"frequency_cm-1": 57, "symmetry": "A1 (∥ c)", "relative_intensity": 0, "raman_active": true, "kinetic_energy": "Cd 74%, S 22%"}, {"frequency_cm-1": 61, "symmetry": "B2 (∥ b)", "relative_intensity": 0, "raman_active": true, "kinetic_energy": "Cd 62%, Sn 23%, S 15%"}, {"frequency_cm-1": 69, "symmetry": "A1 (∥ c)", "relative_intensity": 0, "raman_active": true, "kinetic_energy": "Sn 63%, S 29%", "motion": "shifts SnS₄ groups"}, {"frequency_cm-1": 82, "symmetry": "B1 (∥ a)", "relative_intensity": 7, "raman_active": true, "kinetic_energy": "Cd 45%, S 45%"}, {"frequency_cm-1": 83, "symmetry": "B2 (∥ b)", "relative_intensity": 0, "raman_active": true, "kinetic_energy": "Cd 46%, Sn 32%, S 20%"}, {"frequency_cm-1": 83, "symmetry": "A2", "relative_intensity": null, "raman_active": true, "kinetic_energy": "S 83%, Li 17%", "motion": "turns SnS₄ groups"}, {"frequency_cm-1": 92, "symmetry": "A1 (∥ c)", "relative_intensity": 3, "raman_active": true, "kinetic_energy": "Cd 57%, Sn 22%, S 18%"}, {"frequency_cm-1": 96, "symmetry": "B2 (∥ b)", "relative_intensity": 0, "raman_active": true, "kinetic_energy": "Sn 47%, Cd 28%, S 22%"}, {"frequency_cm-1": 108, "symmetry": "A2", "relative_intensity": null, "raman_active": true, "kinetic_energy": "Sn 48%, Cd 28%, S 24%"}, {"frequency_cm-1": 125, "symmetry": "B1 (∥ a)", "relative_intensity": 2, "raman_active": true, "kinetic_energy": "S 44%, Sn 39%", "motion": "bends SnS₄ groups"}, {"frequency_cm-1": 132, "symmetry": "A2", "relative_intensity": null, "raman_active": true, "kinetic_energy": "S 82%, Li 18%", "motion": "bends SnS₄ groups"}, {"frequency_cm-1": 139, "symmetry": "A1 (∥ c)", "relative_intensity": 8, "raman_active": true, "kinetic_energy": "S 57%, Sn 29%", "motion": "bends SnS₄ groups"}, {"frequency_cm-1": 151, "symmetry": "B1 (∥ a)", "relative_intensity": 0, "raman_active": true, "kinetic_energy": "S 75%, Li 18%", "motion": "bends SnS₄ groups"}, {"frequency_cm-1": 177, "symmetry": "B2 (∥ b)", "relative_intensity": 0, "raman_active": true, "kinetic_energy": "S 78%"}, {"frequency_cm-1": 183, "symmetry": "A2", "relative_intensity": null, "raman_active": true, "kinetic_energy": "S 79%, Li 18%"}, {"frequency_cm-1": 185, "symmetry": "B1 (∥ a)", "relative_intensity": 0, "raman_active": true, "kinetic_energy": "S 97%", "motion": "turns SnS₄ groups"}, {"frequency_cm-1": 224, "symmetry": "B1 (∥ a)", "relative_intensity": 30, "raman_active": true, "kinetic_energy": "S 77%, Cd 15%", "motion": "turns SnS₄ groups"}, {"frequency_cm-1": 227, "symmetry": "A2", "relative_intensity": null, "raman_active": true, "kinetic_energy": "S 80%, Cd 16%", "motion": "turns SnS₄ groups"}, {"frequency_cm-1": 227, "symmetry": "B2 (∥ b)", "relative_intensity": 8, "raman_active": true, "kinetic_energy": "S 83%", "motion": "stretches Cd–S"}, {"frequency_cm-1": 234, "symmetry": "A1 (∥ c)", "relative_intensity": 13, "raman_active": true, "kinetic_energy": "S 79%", "motion": "turns SnS₄ groups"}, {"frequency_cm-1": 246, "symmetry": "A1 (∥ c)", "relative_intensity": 10, "raman_active": true, "kinetic_energy": "S 78%", "motion": "bends SnS₄ groups"}, {"frequency_cm-1": 247, "symmetry": "B2 (∥ b)", "relative_intensity": 5, "raman_active": true, "kinetic_energy": "S 80%", "motion": "bends SnS₄ groups"}, {"frequency_cm-1": 257, "symmetry": "B2 (∥ b)", "relative_intensity": 22, "raman_active": true, "kinetic_energy": "S 84%", "motion": "bends SnS₄ groups"}, {"frequency_cm-1": 260, "symmetry": "A1 (∥ c)", "relative_intensity": 10, "raman_active": true, "kinetic_energy": "S 91%", "motion": "bends SnS₄ groups"}, {"frequency_cm-1": 320, "symmetry": "B2 (∥ b)", "relative_intensity": 11, "raman_active": true, "kinetic_energy": "S 68%, Li 31%", "motion": "stretches Sn–S symmetrically"}, {"frequency_cm-1": 326, "symmetry": "B1 (∥ a)", "relative_intensity": 41, "raman_active": true, "kinetic_energy": "S 45%, Li 39%, Sn 16%", "motion": "stretches Sn–S antisymmetrically"}, {"frequency_cm-1": 333, "symmetry": "A1 (∥ c)", "relative_intensity": 8, "raman_active": true, "kinetic_energy": "S 56%, Li 40%", "motion": "stretches Sn–S"}, {"frequency_cm-1": 336, "symmetry": "A2", "relative_intensity": null, "raman_active": true, "kinetic_energy": "S 63%, Sn 22%, Li 15%", "motion": "stretches Sn–S antisymmetrically"}, {"frequency_cm-1": 338, "symmetry": "A1 (∥ c)", "relative_intensity": 62, "raman_active": true, "kinetic_energy": "S 61%, Li 30%", "motion": "stretches Sn–S"}, {"frequency_cm-1": 340, "symmetry": "A2", "relative_intensity": null, "raman_active": true, "kinetic_energy": "Li 82%, S 18%"}, {"frequency_cm-1": 342, "symmetry": "A1 (∥ c)", "relative_intensity": 56, "raman_active": true, "kinetic_energy": "Li 72%, S 26%"}, {"frequency_cm-1": 345, "symmetry": "B1 (∥ a)", "relative_intensity": 37, "raman_active": true, "kinetic_energy": "Li 60%, S 36%"}, {"frequency_cm-1": 345, "symmetry": "B2 (∥ b)", "relative_intensity": 37, "raman_active": true, "kinetic_energy": "S 49%, Li 38%", "motion": "stretches Sn–S antisymmetrically"}, {"frequency_cm-1": 347, "symmetry": "B1 (∥ a)", "relative_intensity": 2, "raman_active": true, "kinetic_energy": "Li 70%, S 29%"}, {"frequency_cm-1": 348, "symmetry": "A1 (∥ c)", "relative_intensity": 8, "raman_active": true, "kinetic_energy": "S 79%, Sn 16%", "motion": "stretches Sn–S antisymmetrically"}, {"frequency_cm-1": 348, "symmetry": "A2", "relative_intensity": null, "raman_active": true, "kinetic_energy": "Li 64%, S 35%"}, {"frequency_cm-1": 350, "symmetry": "B2 (∥ b)", "relative_intensity": 100, "raman_active": true, "kinetic_energy": "Li 47%, S 46%"}, {"frequency_cm-1": 351, "symmetry": "A1 (∥ c)", "relative_intensity": 14, "raman_active": true, "kinetic_energy": "S 53%, Li 39%"}, {"frequency_cm-1": 356, "symmetry": "B2 (∥ b)", "relative_intensity": 5, "raman_active": true, "kinetic_energy": "Li 59%, S 36%"}, {"frequency_cm-1": 359, "symmetry": "B2 (∥ b)", "relative_intensity": 0, "raman_active": true, "kinetic_energy": "S 56%, Li 29%", "motion": "stretches Sn–S antisymmetrically"}, {"frequency_cm-1": 375, "symmetry": "A1 (∥ c)", "relative_intensity": 21, "raman_active": true, "kinetic_energy": "Li 83%, S 16%"}, {"frequency_cm-1": 375, "symmetry": "A2", "relative_intensity": null, "raman_active": true, "kinetic_energy": "Li 82%, S 18%"}, {"frequency_cm-1": 376, "symmetry": "B1 (∥ a)", "relative_intensity": 84, "raman_active": true, "kinetic_energy": "Li 82%, S 18%"}, {"frequency_cm-1": 396, "symmetry": "B2 (∥ b)", "relative_intensity": 5, "raman_active": true, "kinetic_energy": "Li 69%, S 29%"}]}, "ground_state": {"method": "r²SCAN", "program": "dft", "energy_above_hull_meV_per_atom": 0, "magnetic_order": "none"}, "notes_on_the_results": {"notes": ["The second strongest line, at 376 cm⁻¹, is 84% as strong as the strongest, so a small error could make them change places.", "The Born charges, as means over directions and each element's atoms, are 1.05 for Li, 2.12 for Cd, 2.92 for Sn and −1.79 for S. A line's dipole needn't follow from the mean Born charges, since their principal values run from 1.67 to 2.45 for Cd and from −2.46 to −1.32 for S."]}, "run_times": {"this_property": ["r²SCAN DFPT Γ-point phonons, permittivity and Born charges with their ground state (16 atoms, 48 k-points, further k-points of its own for the field's response): 93 s on 16 vCPUs (Intel Xeon)."]}}